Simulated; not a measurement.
{"formula": "Cs2O", "space_group": "R-3m", "property": "point defect", "of": {"defect": "Cl on O's site"}, "method": {"name": "HSE06 supercell at one k-point, with the atoms held where r²SCAN+rVV10 left them after a search in PBEsol, and corrected for its size", "program": "VASP 6.6.1, with our DFT code for the band gap and the permittivities, and pydefect 0.10.1 for the correction"}, "notes": ["Charges from +1 to −1 were calculated, in a supercell of 48 atoms whose images lie 11.5 Å apart. There, at one mean-value k-point, away from Γ, VASP relaxed ten defect structures with PBEsol, and then, with r²SCAN+rVV10, the best at each charge that the defect held. A relaxation stops, often at its first step in the second functional, once it is predicted to gain under 4 meV more in the first or 8 meV in the second, and that gain is counted. One that runs out of steps may have up to 50 meV left. The size correction (after Kumagai and Oba) uses a static permittivity of 5.5 to 13.6 by axis.", "Only the nearest neighbours are listed, so longer bonds may be left out.", "A shallow level's depth isn't the hybrid's own, since the model takes its mass and permittivity from the study in r²SCAN.", "The remaining notes are on the crystal's structure and ground state.", "The gap in r²SCAN+rVV10 is typically 20 to 30% too narrow, by our tests."], "caution": "Some of these results are doubtful; see the notes after them.", "structure": {"cell": {"a": 4.132, "c": 19.421}, "sites": [["Cs", "6c", 0, 0, 0.2553], ["O", "3a", 0, 0, 0]], "relaxed_in": "r²SCAN+rVV10", "starting_structure": "a measured one from the Crystallography Open Database"}, "values": {"host_band_gap_eV": 2.26, "stable_charges": [1, 0], "transition_levels": [{"charges": "+1/0", "above_valence_band_eV": 2.21, "below_conduction_band_eV": 0.05, "kind": "shallow donor"}]}, "ground_state": {"method": "r²SCAN+rVV10", "program": "our DFT code", "energy_above_hull_meV_per_atom": 0, "magnetic_order": "none"}, "notes_on_the_results": {"notes": ["VASP then ran HSE06 on two of the defect's structures and on the perfect cell, with the atoms held. Those are the states that were stable in r²SCAN or might become so, and the hybrid hasn't tested any other charge. The valence-band top is the perfect cell's highest level, moved by r²SCAN's step from its k-point to the true top, and the gap of 2.3 eV is HSE06's by our DFT code.", "As the Fermi level rises through the gap, the defect's charge goes from +1 to 0. (+1/0) is shallow: no deeper state of its electron was found, and a hydrogen-like model with a calculated band mass of 0.37 free-electron masses binds it by roughly 0.05 eV. No negative state was found to be stable in the gap.", "Counting from the valence-band top, the study from r²SCAN+rVV10's energies, in the same gap, has (+1/0) shallow, about 0.05 eV from the conduction-band bottom by a hydrogen-like model.", "At a charge of +1, it has 6 Cs at 3.23 Å, where O had 6 Cs at 2.83 Å.", "In HSE06 some of the charge is in a band at a charge of 0, so that state is left out.", "At a charge of −1 the extra electrons spread widely from each of the search's usual starting structures that settled in PBEsol, whose conduction band lies too low. So four distorted starting structures were relaxed again at a k-point where that band lies 0.84 eV higher. None gave a settled structure with those electrons localised in the gap. A DX centre isn't ruled out.", "These further numbers aren't settled. A state at a charge of 0 isn't counted, since some of the charge is in a band. If it is counted, then by HSE06's own states, at +1 and 0, (+1/0) lies 0.19 eV inside the conduction band. The energy of so spread an electron depends on the cell. At its one k-point, the perfect crystal's lowest empty level lies 0.48 eV above the conduction-band bottom, and the electron gains up to 0.09 eV by exchange with itself."], "on_the_method": {"known_error": "Twenty donors' levels were 0.13 eV from measured ones on average, but the eight deeper than 0.1 eV were 0.3 off and the worst 1.2."}}, "run_times": {"this_property": ["Our DFT code, r²SCAN single point, 2 runs (3 atoms): 4 s (108 k-points) and 6 s (500 k-points) on 4 vCPUs (AMD EPYC).", "Our DFT code, r²SCAN single point with band energies, 3 runs (3 atoms, 108 k-points): from 4 s (bands at 11 k-points) to 5 s (bands at 19 k-points) on 4 vCPUs (AMD EPYC), summing to 14 s.", "Our DFT code, HSE06 single point with band energies (3 atoms, 108 k-points, bands at 1 k-point): 6 s on 16 vCPUs (AMD EPYC).", "Our DFT code, r²SCAN single point with band energies (3 atoms, 196 k-points, bands at 4 k-points): 3 s on 4 vCPUs (AMD EPYC 9R45).", "Our DFT code, r²SCAN DFPT Γ-point phonons, permittivity and Born charges with their ground state (3 atoms, 196 k-points, further k-points of its own for the field's response): 29 s on 4 vCPUs (Intel Xeon Platinum 8488C).", "pydefect, finite-size charge corrections, 10 runs: 2 to 3 s each on 4 vCPUs, summing to 22 s.", "Its runs, timed or not, include those on the perfect crystal, and the semilocal search for the defect's structures."]}}